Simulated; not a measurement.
{"material": "amorphous ZrSiO₄", "defect": "interstitial N", "method": "These results are calculated by density functional theory, in the hybrid HSE06 unless a key names another functional. The film is modelled by 6 periodic cells, with no surface, which were chosen from 8 for a low energy, a wide gap and few dangling bonds. First the learned potential PET-MAD-S 1.6 quenched them from the melt at about 70 K/ps, with springs to keep hot anions from pairing. r²SCAN then aged each by keeping whichever of over 100 local disturbances lowered it, and r²SCAN+rVV10 relaxed it to zero stress. Plain r²SCAN then relaxed its atoms once more. Each site is a random hollow of a cell. The film only relaxes about the defect, and isn't melted or annealed with it, so an impurity that was there during growth may be bonded otherwise. The search can move the defect by a bond or more, and to another place at each charge. Our plane-wave PAW DFT code relaxed each charge at fixed volume and spin, first in r²SCAN (500 eV) from distorted starts and from the neighbouring charges' structures, and then in HSE06 (450 eV) from the best of those, at Γ. Spin–orbit coupling and zero-point motion are left out. Charged cells have Kumagai and Oba's correction, and vertical levels that of Gake et al., both in our own code, with the film's dielectric constants from perturbation theory in r²SCAN, at Γ in one to three of its cells.", "known_error": "In our tests, mostly on vacancies, H and main-group guests in oxides and nitrides, a site's thermodynamic level in HSE06 moved by 0.05 eV in VASP at the same structures (root mean square), by 0.2 in a cell four times as large, and by 0.2 with 60% more starts, which moved a mean of six sites by 0.1. Most hardly moved, and a few by 1 eV or more. Those starts moved HSE06's vertical levels by 0.4 eV, and formation energies in both HSE06 and r²SCAN by 0.2, apart from two sites in Si₃N₄. Where we compared them, HSE06's gaps of such cells lay from about 1.5 eV under measured ones (SiO₂ and AlN) to about 1 over (Nb₂O₅), so whether a level near an edge is in a real film's gap isn't settled.", "check_against_measurements": "In HSE06, eleven vertical levels in amorphous oxides were 0.9 eV from measured absorption, photoemission and detrapping energies (root mean square), which misses our bar of 0.6, though an absorption also has the attraction that these leave out. The error in a change was 1.2 eV, against 2.1 for predicting none. HSE06's thermodynamic levels in two silicate glasses failed against redox potentials in melts: under 80% of pairs were in order, and changes were worse than predicting none. A melt compensates each charge and these cells don't, and the errors follow the defect's charge, by about 1 eV for each unit.", "definitions": "A level is the Fermi level at which two relaxed charges are equal in energy, whatever barrier lies between them. A vertical level keeps the atoms of its first charge, and has no attraction between electron and hole. Each method's edges are its own highest filled and lowest empty levels of the same cell with nothing added. They can be tail states, and they and the film's own traps can lie on the miscoordinated atoms that a fast quench leaves. U is the level at which a charge gains an electron less that at which it loses one. It is given only at sites where every carrier is on or beside the defect, so its mean needn't be the difference of the mean levels. A carrier counts as spread if under about half of it lies in a sphere of 15 atoms' volume. So small a cell can't hold a shallow, hydrogen-like state. A state with no unpaired electron is spin-restricted. Each method has its own state of each charge, which is the lowest that it found, except that one with a spread carrier has to be 0.7 eV lower to count, and one with a carrier trapped elsewhere 0.5 eV. Charges that weren't tried can be lower, as the film itself can trap further carriers. A bond is any contact within 0.45 Å of the covalent radii's sum that no third atom bridges at over 80°. Formation energies have the Fermi level at the method's own valence edge, and exchange atoms with N₂ molecules. They leave out what the glass itself gained, where undoing the defect shows a gain. An atom's spin or share is that in its Voronoi cell.", "charges_tried": ["+1", "0", "−1", "−2", "−3"], "site": "3 of 6", "place_angstrom": [1.74, 10.38, 5.78], "the_host_cells_atoms_by_number_of_bonds_in_r2scan": {"O": {"2": 35, "3": 36, "4": 1}, "Si": {"4": 18}, "Zr": {"5": 2, "6": 12, "7": 4}}, "structure_before_relaxing_made_from_the_r2scan_host": {"lattice_angstrom": [[10.848, -0.002, -0.094], [0.002, 11.508, -0.171], [-0.094, -0.176, 11.243]], "positions_angstrom": {"O1": [0.78, 3.13, 5.16], "O2": [8.02, 4.83, 6.69], "O3": [3.99, 6.51, 6.01], "O4": [7.89, 0.67, 5.81], "O5": [2.69, 11.34, 8.39], "O6": [3.62, 6.67, 0.74], "O7": [9.21, 7.22, 9.17], "O8": [5.0, 9.96, 8.96], "O9": [8.06, 8.43, 2.76], "O10": [6.27, 6.5, 0.48], "O11": [8.39, 2.78, 8.98], "O12": [2.01, 3.77, 9.98], "O13": [9.93, 1.72, 6.6], "O14": [1.41, 6.09, 8.55], "O15": [4.26, 0.64, 5.85], "O16": [6.31, 8.15, 7.55], "O17": [3.59, 4.4, 3.79], "O18": [5.92, 10.49, 6.37], "O19": [2.33, 8.51, 7.72], "O20": [8.98, 3.4, 0.19], "O21": [10.34, 4.21, 2.33], "O22": [10.35, 4.62, 9.74], "O23": [9.97, 0.84, 4.06], "O24": [1.38, 7.99, 1.55], "O25": [10.65, 4.18, 7.25], "O26": [-0.04, 9.41, 8.21], "O27": [10.43, 7.43, 3.07], "O28": [1.72, 0.41, 10.93], "O29": [10.73, 1.99, 9.95], "O30": [5.35, 2.07, 4.16], "O31": [4.7, 7.31, 9.29], "O32": [9.02, 5.8, 1.0], "O33": [6.46, 0.85, 8.43], "O34": [1.26, 10.71, 3.89], "O35": [2.81, 1.86, 3.83], "O36": [6.04, 3.16, 10.44], "O37": [8.55, 5.71, 4.28], "O38": [10.49, 9.04, 5.04], "O39": [7.59, 8.79, 5.36], "O40": [4.85, 2.76, 1.59], "O41": [5.09, 6.25, 2.82], "O42": [9.86, 6.91, 6.44], "O43": [4.05, 2.05, 8.38], "O44": [5.1, 8.67, 1.5], "O45": [7.59, 5.12, 9.41], "O46": [1.25, 6.22, -0.11], "O47": [9.02, -0.09, 9.77], "O48": [3.81, 4.74, 8.21], "O49": [2.45, 8.43, 10.49], "O50": [1.62, 5.68, 3.09], "O51": [8.16, 10.02, 7.68], "O52": [7.44, 3.96, 2.23], "O53": [3.29, 8.52, 3.32], "O54": [0.8, 0.64, 2.0], "O55": [7.84, 10.41, 0.95], "O56": [4.06, 1.56, -0.35], "O57": [8.59, 3.05, 4.76], "O58": [6.32, 4.44, 4.81], "O59": [9.15, 1.08, 1.29], "O60": [1.45, 2.14, 7.64], "O61": [3.57, 10.86, 1.86], "O62": [10.12, 10.1, 2.32], "O63": [6.59, 1.1, 0.5], "O64": [7.26, 12.07, 2.9], "O65": [7.05, 8.5, 10.0], "O66": [6.07, 3.52, 7.81], "O67": [5.33, 10.14, 3.67], "O68": [1.95, 2.95, 1.56], "O69": [1.73, 7.52, 5.07], "O70": [9.23, 8.39, 0.35], "O71": [3.9, 3.2, 6.08], "O72": [0.03, 9.95, 10.64], "Si73": [4.3, 9.6, 2.57], "Si74": [7.0, 9.33, 6.71], "Si75": [9.64, 3.15, 10.04], "Si76": [2.3, 7.48, 0.33], "Si77": [6.91, 3.65, 9.17], "Si78": [5.07, 7.05, 1.38], "Si79": [0.38, 2.84, 6.69], "Si80": [5.72, 8.52, 9.04], "Si81": [8.79, 9.31, 1.65], "Si82": [0.07, 11.42, 3.08], "Si83": [4.45, 3.42, 7.59], "Si84": [8.87, 4.24, 1.58], "Si85": [7.67, 0.48, 1.53], "Si86": [1.13, 5.06, 9.76], "Si87": [9.09, 1.59, 5.17], "Si88": [3.94, 2.0, 4.99], "Si89": [7.89, 4.5, 5.12], "Si90": [5.47, 2.21, 0.18], "Zr91": [10.52, 0.35, 11.28], "Zr92": [8.9, 7.65, 4.44], "Zr93": [1.15, 8.77, 3.56], "Zr94": [3.38, 6.45, 4.18], "Zr95": [7.85, 6.7, 10.78], "Zr96": [2.25, 1.83, 9.44], "Zr97": [9.21, 9.27, 9.5], "Zr98": [0.13, 6.18, 1.83], "Zr99": [3.42, 6.66, 7.9], "Zr100": [1.64, 3.61, 3.38], "Zr101": [9.36, 5.58, 7.84], "Zr102": [8.28, 0.62, 8.04], "Zr103": [1.72, 9.8, 9.26], "Zr104": [4.66, 0.03, 7.9], "Zr105": [5.54, 4.06, 3.07], "Zr106": [2.9, 1.21, 1.49], "Zr107": [0.54, 8.17, 6.65], "Zr108": [6.13, 11.68, 4.51], "N109": [1.74, 10.38, 5.78]}}, "gap_in_hse06_ev": 5.61, "gap_in_r2scan_ev": 4.39, "levels": [{"charges": "+1/0", "above_valence_edge_in_hse06_ev": 3.31, "below_conduction_edge_in_hse06_ev": 2.3, "above_valence_edge_in_r2scan_ev": 2.47}, {"charges": "0/−1", "above_valence_edge_in_hse06_ev": 2.52, "below_conduction_edge_in_hse06_ev": 3.09, "above_valence_edge_in_r2scan_ev": 1.61}, {"charges": "−1/−2", "above_valence_edge_in_hse06_ev": 4.06, "below_conduction_edge_in_hse06_ev": 1.55, "above_valence_edge_in_r2scan_ev": 3.13}, {"charges": "−2/−3", "above_valence_edge_in_hse06_ev": 3.67, "below_conduction_edge_in_hse06_ev": 1.94, "above_valence_edge_in_r2scan_ev": 2.83}, {"charges": "+1/−1", "above_valence_edge_in_hse06_ev": 2.92, "below_conduction_edge_in_hse06_ev": 2.69, "above_valence_edge_in_r2scan_ev": 2.04}, {"charges": "−1/−3", "above_valence_edge_in_hse06_ev": 3.86, "below_conduction_edge_in_hse06_ev": 1.75, "above_valence_edge_in_r2scan_ev": 2.98}], "vertical_levels": [{"from_charge": "+1", "to_charge": "0", "above_valence_edge_in_hse06_ev": 5.19, "below_conduction_edge_in_hse06_ev": 0.42}, {"from_charge": "0", "to_charge": "+1", "above_valence_edge_in_hse06_ev": 1.6, "below_conduction_edge_in_hse06_ev": 4.01}, {"from_charge": "0", "to_charge": "−1", "above_valence_edge_in_hse06_ev": 5.55, "below_conduction_edge_in_hse06_ev": 0.06}, {"from_charge": "−1", "to_charge": "0", "above_valence_edge_in_hse06_ev": 0.85, "below_conduction_edge_in_hse06_ev": 4.76}, {"from_charge": "−2", "to_charge": "−1", "above_valence_edge_in_hse06_ev": 1.22, "below_conduction_edge_in_hse06_ev": 4.39}, {"from_charge": "−2", "to_charge": "−3", "above_valence_edge_in_hse06_ev": 5.63, "below_conduction_edge_in_hse06_ev": -0.02, "notes_on_hse06": ["Here it lies within the conduction band."]}, {"from_charge": "−3", "to_charge": "−2", "above_valence_edge_in_hse06_ev": 2.08, "below_conduction_edge_in_hse06_ev": 3.53}], "u_by_charge_in_hse06_ev": {"0": -0.79, "−1": 1.54, "−2": -0.38}, "states_in_hse06": [{"charge": "+1", "unpaired_electrons": 2, "carriers": "on or beside the defect", "lowest_of_the_charges_tried_at_fermi_levels": "below 2.92 eV", "formation_energy_in_hse06_ev": 0.69, "formation_energy_in_r2scan_ev": 1.37, "correction_included_in_hse06_ev": 0.2, "bonds_of_the_added_N": "O at 1.24, Zr at 2.39 Å", "new_bonds_between_anions": ["O34–N109 at 1.24 Å"], "atoms_with_most_spin": [{"atom": "N109", "spin": 1.32}, {"atom": "O34", "spin": 0.49, "from_the_added_atom_angstrom": 1.2, "bonds": "N at 1.24, Zr at 2.20 Å"}], "other_minima": [{"uncorrected_energy_over_this_in_hse06_ev": 0.72, "unpaired_electrons": 0}], "unpaired_electrons_tried_in_either_method": [0, 2], "starts": {"HSE06": 2, "r²SCAN": 18}, "largest_force_ev_per_angstrom": 0.035, "relaxed_positions_of_atoms_that_moved_over_0.15_angstrom": {"O2": [8.11, 4.99, 6.74], "O3": [3.73, 6.45, 5.97], "O8": [4.98, 9.85, 8.84], "O9": [7.94, 8.29, 2.66], "O16": [6.39, 8.12, 7.39], "O20": [9.07, 3.26, 0.25], "O31": [4.72, 7.22, 9.1], "O34": [1.66, 10.74, 4.38], "O38": [10.42, 9.17, 4.75], "O39": [7.68, 8.97, 5.25], "O42": [10.0, 7.11, 6.38], "O49": [2.44, 8.28, 10.4], "O54": [0.69, 0.43, 2.04], "O55": [7.58, 10.38, 0.99], "O59": [9.16, 0.86, 1.49], "O62": [9.86, 10.11, 2.32], "O65": [7.05, 8.43, 9.85], "O68": [1.79, 2.85, 1.66], "O69": [1.62, 7.63, 4.84], "O70": [9.12, 8.48, 0.26], "Si80": [5.74, 8.43, 8.88], "Si81": [8.59, 9.26, 1.59], "Si82": [-0.71, 11.73, 2.61], "Si85": [7.52, 0.42, 1.58], "Zr91": [10.6, 0.29, 11.16], "Zr93": [1.08, 8.88, 3.38], "Zr99": [3.31, 6.55, 7.89], "Zr101": [9.59, 5.71, 7.74], "Zr103": [1.77, 9.68, 9.18], "Zr107": [0.59, 8.52, 6.43], "N109": [1.7, 10.46, 5.59]}}, {"charge": "0", "unpaired_electrons": 1, "carriers": "on or beside the defect", "formation_energy_in_hse06_ev": 4.01, "formation_energy_in_r2scan_ev": 3.84, "bonds_of_the_added_N": "O at 1.29, Zr at 2.17, Zr at 2.23 Å", "new_bonds_between_anions": ["O34–N109 at 1.29 Å"], "atoms_with_most_spin": [{"atom": "N109", "spin": 0.65}, {"atom": "O34", "spin": 0.27, "from_the_added_atom_angstrom": 1.3, "bonds": "N at 1.29, Zr at 2.09 Å"}], "other_minima": [{"uncorrected_energy_over_this_in_hse06_ev": 0.11, "unpaired_electrons": 1}, {"uncorrected_energy_over_this_in_hse06_ev": 1.14, "unpaired_electrons": 3}], "unpaired_electrons_tried_in_either_method": [1, 3], "starts": {"HSE06": 3, "r²SCAN": 37}, "largest_force_ev_per_angstrom": 0.051, "relaxed_positions_of_atoms_that_moved_over_0.15_angstrom": {"O2": [8.18, 5.02, 6.77], "O3": [3.78, 6.48, 6.01], "O9": [7.95, 8.31, 2.66], "O16": [6.37, 8.14, 7.4], "O20": [9.07, 3.29, 0.26], "O25": [10.77, 4.21, 7.15], "O27": [10.39, 7.54, 2.93], "O31": [4.72, 7.25, 9.12], "O34": [1.43, 10.91, 4.18], "O38": [10.32, 9.2, 4.75], "O39": [7.61, 8.94, 5.24], "O42": [10.06, 7.19, 6.37], "O49": [2.42, 8.3, 10.41], "O54": [0.68, 0.5, 1.99], "O55": [7.58, 10.38, 1.0], "O57": [8.59, 3.15, 4.88], "O58": [6.39, 4.58, 4.87], "O59": [9.14, 0.87, 1.48], "O62": [9.88, 10.14, 2.29], "O65": [7.07, 8.44, 9.85], "O67": [5.28, 10.27, 3.6], "O68": [1.82, 2.87, 1.64], "O69": [1.55, 7.45, 4.88], "O70": [9.14, 8.5, 0.25], "Si80": [5.74, 8.45, 8.89], "Si81": [8.61, 9.26, 1.59], "Si82": [-0.69, 11.75, 2.61], "Si85": [7.51, 0.42, 1.59], "Si89": [7.95, 4.63, 5.22], "Zr93": [1.09, 8.97, 3.48], "Zr101": [9.71, 5.79, 7.67], "Zr107": [0.71, 8.63, 6.34], "N109": [1.69, 10.21, 5.23]}}, {"charge": "−1", "unpaired_electrons": 0, "carriers": "on or beside the defect", "lowest_of_the_charges_tried_at_fermi_levels": "above 2.92 eV and below 3.86 eV", "formation_energy_in_hse06_ev": 6.52, "formation_energy_in_r2scan_ev": 5.44, "correction_included_in_hse06_ev": 0.08, "bonds_of_the_added_N": "O at 1.51, Zr at 2.11, Zr at 2.18 Å", "new_bonds_between_anions": ["O26–N109 at 1.51 Å"], "other_minima": [{"uncorrected_energy_over_this_in_hse06_ev": 0.24, "unpaired_electrons": 0}], "unpaired_electrons_tried_in_either_method": [0, 2], "starts": {"HSE06": 2, "r²SCAN": 33}, "largest_force_ev_per_angstrom": 0.018, "relaxed_positions_of_atoms_that_moved_over_0.15_angstrom": {"O2": [8.18, 4.99, 6.74], "O3": [3.81, 6.54, 6.03], "O5": [2.86, 11.35, 8.43], "O26": [-0.22, 9.03, 8.42], "O33": [6.62, 0.84, 8.26], "O37": [8.74, 5.7, 4.31], "O38": [10.4, 9.17, 4.81], "O39": [7.58, 8.62, 5.43], "O40": [4.98, 3.01, 1.56], "O42": [10.08, 7.09, 6.41], "O47": [8.86, -0.14, 9.85], "O49": [2.27, 8.33, 10.36], "O58": [6.43, 4.58, 4.84], "O69": [1.71, 7.74, 4.98], "Zr93": [1.1, 8.83, 3.42], "Zr97": [9.04, 9.23, 9.66], "Zr101": [9.62, 5.74, 7.76], "Zr102": [8.45, 0.5, 8.01], "Zr106": [2.77, 1.15, 1.43], "Zr107": [0.57, 8.62, 6.53], "N109": [0.16, 10.36, 7.79]}}, {"charge": "−2", "unpaired_electrons": 1, "carriers": "on or beside the defect", "formation_energy_in_hse06_ev": 10.58, "formation_energy_in_r2scan_ev": 8.57, "correction_included_in_hse06_ev": 0.39, "bonds_of_the_added_N": "Zr at 2.17, Zr at 2.22, Zr at 2.73 Å", "atoms_with_most_spin": [{"atom": "N109", "spin": 0.85}, {"atom": "O26", "spin": 0.15, "from_the_added_atom_angstrom": 2.3, "bonds": "Zr at 1.98, Zr at 2.07, Zr at 2.21 Å"}], "other_minima": [{"uncorrected_energy_over_this_in_hse06_ev": 0.11, "unpaired_electrons": 1}], "unpaired_electrons_tried_in_either_method": [1], "starts": {"HSE06": 2, "r²SCAN": 32}, "largest_force_ev_per_angstrom": 0.015, "relaxed_positions_of_atoms_that_moved_over_0.15_angstrom": {"O2": [8.27, 5.01, 6.8], "O3": [3.78, 6.54, 6.08], "O4": [8.01, 0.57, 5.77], "O5": [2.93, 11.33, 8.49], "O7": [9.02, 6.98, 9.21], "O8": [5.21, 10.01, 8.97], "O10": [6.24, 6.49, 0.64], "O15": [4.43, 0.73, 5.93], "O25": [10.8, 4.17, 7.22], "O26": [-0.06, 8.55, 8.58], "O28": [1.61, 0.37, 10.82], "O29": [10.6, 1.89, 9.8], "O30": [5.45, 2.19, 4.22], "O33": [6.74, 0.78, 8.21], "O34": [1.2, 10.8, 3.71], "O35": [2.9, 1.88, 3.96], "O36": [6.04, 2.84, 10.32], "O37": [8.79, 5.69, 4.35], "O38": [10.35, 9.22, 4.8], "O39": [7.49, 8.57, 5.34], "O40": [5.05, 3.23, 1.52], "O41": [5.03, 6.37, 2.92], "O42": [10.07, 7.16, 6.34], "O45": [7.4, 4.96, 9.69], "O46": [1.3, 6.08, -0.04], "O47": [8.83, -0.29, 9.82], "O49": [2.29, 8.31, 10.34], "O51": [8.22, 9.83, 7.61], "O52": [7.57, 3.99, 2.33], "O54": [0.61, 0.67, 1.85], "O55": [7.61, 10.33, 1.05], "O56": [3.94, 1.65, -0.16], "O57": [8.56, 3.08, 4.91], "O58": [6.47, 4.65, 4.89], "O59": [8.97, 0.97, 1.18], "O61": [3.45, 10.81, 1.77], "O62": [9.99, 10.13, 2.23], "O63": [6.31, 1.03, 0.73], "O65": [7.02, 8.35, 10.01], "O67": [5.22, 10.33, 3.62], "O68": [2.03, 2.9, 1.68], "O69": [1.68, 7.81, 5.03], "Si82": [-0.07, 11.45, 2.97], "Si85": [7.53, 0.4, 1.58], "Si88": [4.05, 2.08, 5.07], "Si89": [8.03, 4.6, 5.25], "Zr91": [10.33, 0.32, 11.14], "Zr94": [3.3, 6.57, 4.23], "Zr95": [7.78, 6.55, 10.81], "Zr96": [2.31, 1.72, 9.34], "Zr97": [9.2, 9.08, 9.54], "Zr99": [3.25, 6.74, 7.97], "Zr100": [1.81, 3.62, 3.47], "Zr101": [9.78, 5.81, 7.72], "Zr102": [8.61, 0.4, 7.97], "Zr103": [1.59, 9.9, 9.19], "Zr104": [4.88, 0.06, 7.94], "Zr105": [5.63, 4.2, 3.18], "Zr106": [2.64, 1.06, 1.38], "Zr107": [0.5, 8.77, 6.6], "N109": [0.19, 10.66, 7.72]}}, {"charge": "−3", "unpaired_electrons": 0, "lowest_of_the_charges_tried_at_fermi_levels": "above 3.86 eV", "formation_energy_in_hse06_ev": 14.25, "formation_energy_in_r2scan_ev": 11.4, "correction_included_in_hse06_ev": 1.12, "bonds_of_the_added_N": "Zr at 2.15, Zr at 2.20, Zr at 2.35, Zr at 2.40 Å", "other_minima": [{"uncorrected_energy_over_this_in_hse06_ev": 0.27, "unpaired_electrons": 0}], "unpaired_electrons_tried_in_either_method": [0], "starts": {"HSE06": 2, "r²SCAN": 16}, "largest_force_ev_per_angstrom": 0.03, "relaxed_positions_of_atoms_that_moved_over_0.15_angstrom": {"O1": [0.51, 3.57, 5.0], "O2": [8.1, 4.58, 6.67], "O4": [8.03, 0.53, 5.78], "O5": [2.78, 11.36, 8.26], "O6": [3.61, 6.91, 0.61], "O7": [9.07, 7.1, 9.19], "O8": [5.18, 10.13, 9.04], "O9": [8.04, 8.21, 2.78], "O11": [8.57, 2.74, 9.01], "O12": [1.89, 3.67, 9.65], "O13": [9.93, 1.87, 6.38], "O15": [4.48, 0.87, 6.05], "O19": [2.31, 8.54, 7.55], "O20": [8.81, 3.48, 0.22], "O23": [10.06, 0.89, 3.92], "O26": [-0.14, 9.01, 8.18], "O28": [1.7, 0.18, 10.72], "O29": [10.83, 2.21, 10.42], "O31": [4.65, 7.51, 9.29], "O33": [6.75, 0.93, 8.34], "O34": [1.18, 10.63, 3.76], "O35": [2.64, 1.99, 4.37], "O36": [6.15, 2.93, 10.38], "O37": [8.68, 5.62, 4.33], "O38": [10.55, 8.85, 5.06], "O40": [5.01, 3.25, 1.41], "O42": [9.76, 6.79, 6.48], "O43": [3.97, 2.13, 8.51], "O44": [5.19, 8.67, 1.67], "O46": [1.34, 6.21, -0.24], "O47": [8.65, -0.33, 9.97], "O48": [3.93, 4.91, 8.38], "O49": [2.25, 8.54, 10.29], "O50": [1.76, 5.61, 2.88], "O51": [8.29, 9.98, 7.58], "O52": [7.48, 4.11, 2.35], "O54": [0.7, 0.36, 1.75], "O55": [7.59, 10.35, 1.28], "O56": [4.19, 1.39, -0.16], "O57": [8.41, 2.95, 4.61], "O58": [6.34, 4.61, 4.81], "O59": [9.13, 0.91, 1.24], "O60": [1.55, 2.25, 7.13], "O61": [3.47, 10.7, 1.83], "O62": [9.96, 9.97, 2.4], "O63": [6.52, 1.14, 0.83], "O64": [7.4, 12.19, 3.1], "O67": [5.24, 10.35, 3.7], "O68": [2.13, 2.62, 1.74], "O69": [1.7, 7.31, 4.99], "O70": [9.06, 8.42, 0.35], "O71": [4.02, 3.42, 6.25], "O72": [-0.1, 9.8, 10.57], "Si75": [9.66, 3.24, 10.19], "Si76": [2.24, 7.61, 0.16], "Si77": [7.01, 3.47, 9.16], "Si79": [0.32, 3.01, 6.48], "Si81": [8.64, 9.22, 1.71], "Si82": [-0.01, 11.33, 2.91], "Si83": [4.44, 3.52, 7.8], "Si85": [7.67, 0.45, 1.7], "Si86": [1.14, 5.04, 9.61], "Si87": [9.06, 1.54, 5.01], "Si88": [3.97, 2.19, 5.21], "Zr91": [10.38, 0.25, 10.98], "Zr96": [1.76, 1.61, 8.98], "Zr102": [8.78, 0.51, 8.05], "Zr103": [1.47, 10.0, 9.03], "Zr104": [4.92, 0.25, 8.07], "Zr106": [2.72, 0.85, 1.15], "Zr107": [0.58, 7.9, 6.68], "Zr108": [6.14, 11.8, 4.63], "N109": [-0.02, 11.84, 8.59]}}]}